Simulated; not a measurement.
{"formula": "Ti2V2Ir", "space_group": "I4/mmm", "property": "electric field gradients and quadrupole couplings", "method": {"name": "r²SCAN", "program": "dft", "known_error": "These runs use the DFT code's usual PAW data, as the ground state did."}, "notes": ["The gradients are for atoms at rest. Vzz is the tensor's principal value of largest size. A coupling is the size of eQVzz/h, for the isotope's tabulated quadrupole moment Q (Stone, IAEA, INDC(NDS)-0833, 2021).", "Spin–orbit coupling is left out, which can move the gradients at and beside Ir. In our tests it moved some heavy elements' by next to nothing, and Bi's in Bi₂Se₃ by over half.", "The gradients are those of the magnetic state, whose order, uneven filling of the orbitals or slight distortion can give a site a gradient or an asymmetry that the structure's symmetry forbids. Where it makes a site's atoms differ, the largest is given. An NQR line leaves out the hyperfine field of that order, which would split it."], "caution": "Some of these results are doubtful; see the notes after them.", "structure": {"cell": {"a": 3.076, "c": 15.436}, "sites": [["Ti", "4e", 0, 0, 0.3975], ["V", "4e", 0, 0, 0.206], ["Ir", "2a", 0, 0, 0]], "relaxed_in": "r²SCAN", "starting_structure": "a calculated one from the Alexandria database"}, "values": {"sites": {"Ti": {"Vzz_1e21_V_per_m2": -1.06, "asymmetry": 0.62, "isotope": "49Ti", "quadrupole_coupling_size_MHz": 6.32, "highest_NQR_line_MHz": 1.3}, "V": {"Vzz_1e21_V_per_m2": 3.24, "asymmetry": 0.21, "isotope": "51V", "quadrupole_coupling_size_MHz": 4.07, "highest_NQR_line_MHz": 0.869}, "Ir": {"Vzz_1e21_V_per_m2": -19.3, "asymmetry": 0.08, "Vzz_axis": "along c", "isotope": "191Ir", "quadrupole_coupling_size_MHz": 382, "highest_NQR_line_MHz": 191}}}, "ground_state": {"method": "r²SCAN", "program": "dft", "energy_above_hull_meV_per_atom": 54, "magnetic_order": "antiferromagnetic"}, "notes_on_the_results": {"notes": ["By Löwdin's projections in the DFT code, Ir's d orbitals hold 8.02 electrons, and dxy + dx²−y² − (dxz + dyz)/2 − dz² is +0.01, with z along the axis of Vzz. These counts move charge from anions to cations, so they compare only between sites with like neighbours, and to about 0.03 electron. A positive imbalance makes Vzz more positive, but uneven p orbitals, which aren't counted, often outweigh it.", "The gradient at Ir is less sure than the known error says.", "At Ti and V, a coarser mesh of k-points may change the gradient by up to a quarter, or by 0.04 × 10²¹ V/m² where it is small.", "The remaining notes are on the crystal's structure and ground state.", "DFT often gives a metal weak moments that the real one lacks, so this one's may not be real.", "In its magnetic order, a distortion strains the crystal by up to 0.6%, which is averaged out in the structure that is given."]}, "run_times": {"this_property": ["r²SCAN single point with electric field gradients (10 atoms, 2,688 k-points, spin-polarised): 5.9 min on 16 vCPUs (Intel Xeon).", "r²SCAN single point with electric field gradients on a coarser k-mesh as a check (10 atoms, 1,350 k-points, spin-polarised): 2.2 min on 16 vCPUs (Intel Xeon).", "r²SCAN single point (10 atoms, 800 k-points, spin-polarised): 46 s on 16 vCPUs (AMD EPYC).", "Together these used 2.4 vCPU-hours."]}}